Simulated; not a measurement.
{"formula": "Ba2Sr2In2N", "space_group": "I4_1/amd", "property": "Bader charges", "method": {"name": "r²SCAN, with Bader's analysis of the density", "program": "our DFT code", "known_error": "In our tests on over 100 crystals, our DFT code's and VASP's mean charges of an element differed by 0.01 e in the median, and by about 0.3 e at most, in perchlorates, where our DFT code's match a calculation with all the electrons."}, "notes": ["A Bader charge is not an oxidation state: in a salt it's usually smaller, and in an alloy it also counts how the atoms share the space.", "Our own script averages the atoms' charges, and gives any maximum of the density on a bond between two like atoms of a non-metal or metalloid to those atoms.", "Electrons between the atoms, as in an electride, count as an atom's unless the density has a maximum there."], "caution": "The crystal's structure or ground state is in some doubt; see the notes after the results.", "structure": {"origin_choice": 2, "cell": {"a": 5.344, "c": 31.537}, "sites": [["Ba", "8e", 0, 0.25, 0.792], ["Sr", "8e", 0, 0.25, 0.1257], ["In", "8e", 0, 0.25, 0.286], ["N", "4a", 0, 0.75, 0.125]], "relaxed_in": "r²SCAN", "starting_structure": "a calculated one, made by putting other elements into a structure from the Materials Project or the Crystallography Open Database and relaxing it with the learned potential PET-OMat"}, "values": {"mean_charges_e": {"Ba": 1.07, "Sr": 1.32, "In": -1.4, "N": -1.96}, "mean_basin_volumes_Å3": {"Ba": 29.7, "Sr": 22.6, "In": 49.8, "N": 20.9}}, "ground_state": {"method": "r²SCAN", "program": "our DFT code", "energy_above_hull_meV_per_atom": 31, "magnetic_order": "ferromagnetic", "kind_of_order_is_decided_in_this_method": false}, "notes_on_the_results": {"notes": ["The remaining notes are on the crystal's structure and ground state.", "The magnetic order is undecided, since a rougher run with opposed spins, which are slight within the atomic spheres, ended near or below parallel spins and wasn't followed up. DFT often gives a metal weak moments that the real one lacks, so this one's may not be real."]}, "run_times": {"this_property": ["Our DFT code, r²SCAN single point with Bader charges (14 atoms, 243 k-points, spin-polarised): 44 s on 16 vCPUs (AMD EPYC)."]}}